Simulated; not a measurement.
{"formula": "Tl", "space_group": "P6_3/mmc", "property": "relaxed structure and ground state", "method": {"name": "rev-vdW-DF2", "program": "VASP 6.6.1", "in_general": "The crystal is relaxed with density functional theory in VASP, a plane-wave PAW code, using rev-vdW-DF2, a nonlocal van der Waals functional, with spin. DFT starts from a learned potential's guess (PET-MAD or PET-OMat) where that lies near the starting structure, and from the starting structure too where the guess goes far. A few collinear magnetic orders are tried wherever a moment survives, and the relaxation keeps the starting symmetry unless such an order lowers it. All this is at 0 K, for perfectly ordered crystals, without zero-point energy, spin–orbit coupling or a Hubbard U. VASP gives the energies, forces and stresses, and our own optimiser moves the atoms and the cell, with the stress corrected for the finite cutoff."}, "structure": {"cell": {"a": 3.529, "c": 5.575}, "sites": [["Tl", "2c", "1/3", "2/3", 0.25]], "relaxed_in": "rev-vdW-DF2", "starting_structure": "a measured one from the Crystallography Open Database", "before_relaxation": {"space_group": "P6_3/mmc", "cell": {"a": 3.456, "c": 5.525}, "sites": [["Tl", "2c", "1/3", "2/3", 0.25]]}}, "values": {"volume_Å3_per_atom": 30.06, "density_g_per_cm3": 11.29, "formation_energy_eV_per_atom": 0.0, "band_gap_eV": 0.0, "magnetic_order": "none"}, "measured": ["Measured at 297 K: a = 3.456 Å and c = 5.525 Å (Wyckoff, Crystal Structures, volume 1, 1963; COD 9008519). The relaxed volume is 5.2% larger."], "notes_on_the_results": {"notes": ["Relaxed Tl: space group P6_3/mmc, 2 atoms in the primitive cell, 30.06 Å³ per atom, 11.29 g/cm³", "Neighbours: Tl has 12 Tl (6 at 3.45 and 6 at 3.53 Å) [anticuboctahedron].", "Formation energy: 0.000 eV per atom, from hcp Tl (space group P6_3/mmc).", "Magnetism: no moments survive from a start with parallel spins.", "Band gap (rev-vdW-DF2): none, so it is a metal. The density of states at the Fermi level, averaged over about 0.1 eV, is 0.42 per eV per atom."]}, "run_times": {"this_calculation": ["VASP, rev-vdW-DF2 single point (2 atoms, 108 k-points, spin-polarised, light settings): 16 s on 16 vCPUs (Intel Xeon).", "The learned potential PET-OMat, finite-difference Hessian to precondition DFT's relaxation, 2 runs (2 atoms): 12 to 13 s each on 4 vCPUs (AMD EPYC).", "VASP, rev-vdW-DF2 relaxation, 2 runs (2 atoms, 5 steps): 79 s (1,008 k-points) and 2.8 min (2,250 k-points) on 16 vCPUs.", "VASP, rev-vdW-DF2 single point with band energies (2 atoms, 847 k-points, bands at 174 k-points): 36 s on 16 vCPUs (AMD EPYC).", "Together these used 81 vCPU-minutes."]}}